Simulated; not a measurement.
{"formula": "RaNi3V2O8(OH)2", "space_group": "R-3m", "property": "electric field gradients and quadrupole couplings", "method": {"name": "r²SCAN+U (U = 2.4 eV on Ni and 1 eV on V)", "program": "our DFT code", "known_error": "In our tests on 74 crystals, none a known magnet or with a U, 83 quadrupole couplings lay typically 10% from the measured ones, but small ones can be far off, and in four salts with nearly degenerate d orbitals Fe's Mössbauer splittings were mostly 1.6 to 3 times too large."}, "notes": ["The gradients are for atoms at rest. Vzz is the tensor's principal value of largest size. A coupling is the size of eQVzz/h, for the isotope's tabulated quadrupole moment Q (Stone, IAEA, INDC(NDS)-0833, 2021). A site's number counts its element's sites in the structure's order.", "The gradient at Ni is less sure than the known error says. In our repeats of gradients over 0.3 × 10²¹ V/m² that passed our other checks, our DFT code's and VASP's sizes differed by over a quarter at 17 of 48 sites of Ni and 12 of 44 of Ir, against 4% of all others.", "We haven't compared a gradient at Ra with measurement, so the known error doesn't cover it.", "The gradients are those of the magnetic state, whose order, uneven filling of the orbitals or slight distortion can give a site a gradient or an asymmetry that the structure's symmetry forbids. Where it makes a site's atoms differ, the largest is given. An NQR line leaves out the hyperfine field of that order, which would split it.", "Our tests had no ²H. Where water or a CH₃, NH₃ or NH₄ group turns, a measured coupling is an average, and can be far smaller.", "The values leave out spin–orbit coupling.", "The remaining notes are on the crystal's structure and ground state.", "Nearly all the compounds of Ra from which the hull is built are copies of like elements' compounds, so a missing competing phase is likelier than usual.", "In our tests on oxides of divalent Mn or Ni, the gap in r²SCAN with a U was mostly too narrow, by up to 1.8 eV.", "r²SCAN+U can choose the wrong magnetic order, or give one to a crystal that really has none."], "caution": "Some of these results are doubtful; see the notes after them.", "structure": {"cell": {"a": 5.882, "c": 21.195}, "sites": [["Ra", "3a", 0, 0, 0], ["Ni", "9d", 0.5, 0, 0.5], ["V", "6c", 0, 0, 0.4167], ["O", "6c", 0, 0, 0.2126], ["O", "6c", 0, 0, 0.3381], ["O", "18h", 0.1625, 0.8375, 0.5578], ["H", "6c", 0, 0, 0.2589]], "relaxed_in": "r²SCAN+U (U = 2.4 eV on Ni and 1 eV on V)", "starting_structure": "a guess, made by putting other elements into another crystal's structure, with its cell estimated from like compounds, by learned potentials and a fit to DFT's volumes"}, "values": {"sites": {"Ra": {"Vzz_1e21_V_per_m2": -40.2, "asymmetry": 0.0}, "Ni": {"Vzz_1e21_V_per_m2": -8.39, "asymmetry": 0.1, "isotope": "61Ni", "quadrupole_coupling_size_MHz": 32.9, "highest_NQR_line_MHz": 16.5}, "V": {"Vzz_1e21_V_per_m2": -0.83, "asymmetry": 0.04, "Vzz_axis": "along c (towards a neighbouring O)", "isotope": "51V", "quadrupole_coupling_size_MHz": 1.05, "highest_NQR_line_MHz": 0.225}, "O1": {"Vzz_1e21_V_per_m2": 9.72, "asymmetry": 0.01, "isotope": "17O", "quadrupole_coupling_size_MHz": 6.01, "highest_NQR_line_MHz": 1.8}, "O2": {"Vzz_1e21_V_per_m2": 1.71, "asymmetry": 0.0, "isotope": "17O", "quadrupole_coupling_size_MHz": 1.06, "highest_NQR_line_MHz": 0.317}, "O3": {"Vzz_1e21_V_per_m2": -3.55, "asymmetry": 0.82, "isotope": "17O", "quadrupole_coupling_size_MHz": 2.2, "highest_NQR_line_MHz": 0.598}, "H": {"Vzz_1e21_V_per_m2": 3.34, "asymmetry": 0.0, "isotope": "2H", "quadrupole_coupling_size_MHz": 0.231, "highest_NQR_line_MHz": 0.173}}}, "ground_state": {"method": "r²SCAN+U", "program": "our DFT code", "energy_above_hull_meV_per_atom": 0, "magnetic_order": "antiferromagnetic"}, "notes_on_the_results": {"notes": ["By Löwdin's projections, V's d orbitals hold 3.24 electrons, and dxy + dx²−y² − (dxz + dyz)/2 − dz² is −0.11, with z along the axis of Vzz. These counts move charge from anions to cations, so they compare only between sites with like neighbours, and to about 0.03 electron. A positive imbalance makes Vzz more positive, but uneven p orbitals, which aren't counted, often outweigh it.", "Where the asymmetry is near 1, Vzz's sign and axis say little.", "The remaining notes are on the crystal's structure and ground state.", "The crystal's relaxation began in space group C2/m with 18 atoms in the primitive cell, and ended within 0.03 Å of the higher symmetry of space group R-3m."]}, "run_times": {"this_property": ["Our DFT code, r²SCAN+U single point with electric field gradients (36 atoms, 100 k-points, spin-polarised): 2.1 min on 16 vCPUs (Intel Xeon).", "Our DFT code, r²SCAN+U single point (36 atoms, 100 k-points, spin-polarised): 3.3 min on 16 vCPUs (Intel Xeon).", "Together these used 86 vCPU-minutes."]}}